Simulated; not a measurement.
{"formula": "CaCeCu2Si2", "space_group": "P-3m1", "property": "relaxed structure and formation energy", "method": {"name": "r²SCAN", "program": "dft", "known_error": "On alloys and other crystals with few anions or none in our tests, it missed measured formation enthalpies by 0.05 eV per atom and volumes by 1.5% on average. Its competing phases and elements may have used any of our builds. Put on one zero, their energies agreed within 0.13 meV per atom in nine of ten, but about one magnetic run in fifty ended in another state."}, "notes": ["A learned potential took the relaxation's first steps, and DFT finished it. No distortion of lower symmetry was looked for, except any that an order of spins or orbitals brings, so the crystal may be unstable against one.", "The hull is built from a list of measured and predicted phases of these elements, in the same method. Most of those were relaxed by a learned potential and then loosely by DFT, which in a few left the potential's cell as it was.", "In our tests the cohesive energies of 22 transition metals missed by 0.4 eV per atom on average, and a compound carries its elements' errors in proportion.", "The formation energy is relative to fcc Ca, fcc Ce, fcc Cu and diamond Si.", "Our list of phases has no other structure of this formula, so none was compared.", "r²SCAN leaves the 4f electron of trivalent Ce at the Fermi level, which can make an insulator a metal. A partly filled 4f shell has several states in r²SCAN, and a calculation can end in one that is up to 0.1 eV per atom above the lowest."], "caution": "Some of these results are doubtful; see the notes after them.", "structure": {"cell": {"a": 4.157, "c": 7.834}, "sites": [["Ca", "1a", 0, 0, 0], ["Ce", "1b", 0, 0, 0.5], ["Cu", "2d", "1/3", "2/3", 0.2524], ["Si", "2d", "1/3", "2/3", 0.7348]], "relaxed_in": "r²SCAN", "before_relaxation": {"source": "a calculated one from the Alexandria database", "space_group": "P-3m1", "cell": {"a": 4.185, "c": 7.778}, "sites": [["Ca", "1a", 0, 0, 0], ["Ce", "1b", 0, 0, 0.5], ["Cu", "2d", "1/3", "2/3", 0.2521], ["Si", "2d", "1/3", "2/3", 0.7322]]}}, "values": {"formation_energy_eV_per_atom": -0.56, "energy_above_hull_meV_per_atom": 0, "cohesive_energy_eV_per_atom": 4.42, "band_gap_eV": 0.0, "states_at_fermi_level_per_eV_per_atom": 0.21, "unenhanced_sommerfeld_coefficient_mJ_per_K2_per_mol_of_atoms": 0.5, "density_g_per_cm3": 5.15, "volume_Å3_per_atom": 19.55, "magnetic_order": "none", "dimensions_of_bonding": 3, "is_polar": false, "nearest_neighbours_Å": {"Cu–Si": 2.4, "Ce–Si": 3.02, "Ca–Cu": 3.11}, "neighbours": {"Ca": "6 Cu at 3.11 Å and 6 Si at 3.17 Å", "Ce": "6 Si at 3.02 Å and 6 Cu at 3.09 Å", "Cu": "3 Si at 2.40 Å, 3 Ce at 3.09 Å and 3 Ca at 3.11 Å", "Si": "3 Cu at 2.40 Å, 3 Ce at 3.02 Å and 3 Ca at 3.17 Å"}, "shortest_distances_of_other_pairs_Å": {"Ca–Ce": 3.92}, "lowest_mixture_of_other_formulas": [{"formula": "Ce3Cu4Si4", "space_group": "Immm", "share_of_atoms": 0.417, "formation_energy_eV_per_atom": -0.627, "structure_is_from": "OQMD"}, {"formula": "CeCu2Si2", "space_group": "I4/mmm", "share_of_atoms": 0.265, "formation_energy_eV_per_atom": -0.612, "structure_is_from": "the Materials Project"}, {"formula": "Ca2Si", "space_group": "Pnma", "share_of_atoms": 0.227, "formation_energy_eV_per_atom": -0.544, "structure_is_from": "the Materials Project"}, {"formula": "CaCu5", "space_group": "P6/mmm", "share_of_atoms": 0.091, "formation_energy_eV_per_atom": -0.115, "structure_is_from": "the Materials Project"}], "energy_above_that_mixture_meV_per_atom": -3}, "notes_on_the_results": {"notes": ["The states at the Fermi level are averaged over about 0.1 eV. Its bands overlap so little that this average may be what gives it most of them, so they and the Sommerfeld coefficient are only rough.", "The relaxed crystal is itself among the listed phases, one from Alexandria.", "No state is clearly lower than this one, of those found from six collinear starts.", "It has no gap, as the valence and conduction bands overlap, by at least 0.15 eV."]}, "run_times": {"relaxation_and_ground_state": ["The learned potential PET-MAD, first guess at the structure, which DFT may not use (6 atoms): 14 s on 4 vCPUs (Intel Xeon).", "r²SCAN single point, 9 runs: from 8 s (6 atoms, 500 k-points, light settings) to 28 s (12 atoms, 225 k-points, spin-polarised, light settings) on 4 vCPUs (Intel Xeon), summing to 2.1 min.", "r²SCAN single point, 3 runs (12 atoms, spin-polarised): from 22 s (250 k-points, light settings) to 37 s (288 k-points, light settings) on 16 vCPUs (Intel Xeon), summing to 94 s.", "r²SCAN relaxation (6 atoms, 375 k-points, 5 steps): 18 s on 4 vCPUs (Intel Xeon).", "r²SCAN single point with band energies, 2 runs (6 atoms, 450 k-points): 15 s (bands at 21 k-points) and 28 s (bands at 238 k-points) on 4 vCPUs (Intel Xeon).", "r²SCAN single point with band energies (6 atoms, 450 k-points, bands at 718 k-points): 18 s on 16 vCPUs (Intel Xeon).", "Together these used 43 vCPU-minutes."]}}